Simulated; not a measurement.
{"formula": "BaAuSb", "space_group": "P6_3/mmc", "property": "orbital make-up of the electronic states", "method": {"name": "r²SCAN+rVV10, with Löwdin's projections of the states", "program": "our DFT code", "known_error": "In our tests on 61 crystals, our DFT code and VASP agreed within 0.05 eV on a centre and 1 point on a share nine times in ten, but another choice of orbitals often changes a share by 10 to 60% of itself, and typically moves a centre by 0.1 eV, or by 0.3 for an early metal's d and 0.7 for a metal's p."}, "notes": ["Our DFT code projects the states on free atoms' orbitals, made orthogonal by Löwdin's method, and our own script averages over energy, so counts and shares are approximate.", "A shell's centre is the mean energy of the middle 80% of its filled states, over all its element's atoms, and its marks are the means around their 10% and 90% points. Its count includes its share of the bonds, so a formally empty shell has one too.", "Energies are from the Fermi level, and states are counted down to −12 eV, or −17 for Ba 5p, Sb 5s and Sb 5p. A shell may have gaps between its marks, so its centre is a mean and needn't be a level. Weight in a distant band can pull a mark far out, and the centre too.", "Densities of states are of both spins, and are converged to about 5%, except beside narrow peaks and in dips. Those at the Fermi level are averaged over about 0.1 eV, so beside a steep edge they take in its tail.", "The rest of the states lies in shells that aren't named, such as most elements' outer s, or in no orbital, as between the atoms. Most metals' empty p shells aren't projected on, so their neighbours' counts and shares take in part of that weight.", "The empty d shell of Ba is projected on for the shares, and not for the counts.", "The d shell of Ba is wide enough to take in part of the neighbours' states, so its weight at the Fermi level can be too high.", "These states are calculated without spin–orbit coupling, which would split Au 5d, Ba 5p and Sb 5p."], "caution": "The crystal's structure or ground state is in some doubt; see the notes after the results.", "structure": {"cell": {"a": 4.779, "c": 9.303}, "sites": [["Ba", "2a", 0, 0, 0], ["Au", "2c", "1/3", "2/3", 0.25], ["Sb", "2d", "1/3", "2/3", 0.75]], "relaxed_in": "r²SCAN+rVV10", "starting_structure": "a measured one from the Crystallography Open Database"}, "values": {"filled_shells": {"Ba 5p": {"electrons_per_atom": 6.0, "centre_eV": -14.11, "lower_mark_eV": -14.3, "upper_mark_eV": -13.7}, "Au 5d": {"electrons_per_atom": 9.8, "centre_eV": -4.98, "lower_mark_eV": -5.8, "upper_mark_eV": -3.9}, "Sb 5s": {"electrons_per_atom": 1.8, "centre_eV": -9.68, "lower_mark_eV": -10.5, "upper_mark_eV": -5.1}, "Sb 5p": {"electrons_per_atom": 4.4, "centre_eV": -2.78, "lower_mark_eV": -5.9, "upper_mark_eV": -1.3}}, "states_at_the_fermi_level_per_eV_per_atom": 0.03, "mean_states_per_eV_per_atom_in_ranges_from_the_fermi_level": {"−1.5 to 0 eV": 0.34, "−0.3 to 0 eV": 0.034, "0 to 0.3 eV": 0.058, "0 to 1.5 eV": 0.46}, "shares_at_the_fermi_level_percent": {"Sb 5p": 52, "Ba 5d": 15, "Au 5d": 14, "Sb 5s": 4, "the rest": 15}, "states_at_the_fermi_level_per_eV_per_atom_of_its_element": {"Ba 5d": 0.013, "Au 5d": 0.012, "Sb 5s": 0.004, "Sb 5p": 0.048}}, "ground_state": {"method": "r²SCAN+rVV10", "program": "our DFT code", "energy_above_hull_meV_per_atom": 0, "magnetic_order": "none"}, "notes_on_the_results": {"notes": ["Within 1.5 eV of the Fermi level the density of states, per eV and atom and averaged over about 0.1 eV, is highest (1.67) at −1.45 eV. It stays above half of that from −1.68 to −1.32 eV. Within 1.5 eV of the Fermi level it is lowest (0.013) at +0.05 eV.", "The remaining notes are on the crystal's structure and ground state.", "Learned potentials relaxed some other structures of this formula and put them higher, and DFT didn't calculate them, so one may still be lower."]}, "run_times": {"this_property": ["Our DFT code, r²SCAN+rVV10 single point with density of states, 2 runs (6 atoms, 324 k-points, 1,792-point k-mesh for the density of states): 8 s each on 16 vCPUs (AMD EPYC).", "Of these, the runs added for the analysis of the shells used 2.1 vCPU-minutes.", "Of these, the runs added for the analysis of the Fermi level used 2.1 vCPU-minutes."]}}